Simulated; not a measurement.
{"formula": "HfTiBiAs", "space_group": "P-6m2", "property": "optical response and colour of a metal", "method": {"name": "r²SCAN", "program": "dft", "known_error": "In our tests on 21 metals, its reflectance near 633 nm missed the measured one by 4 percentage points in the median, but by 19 to 28 in copper, TiN and AuAl₂, and in an earlier test by 38 in VN."}, "notes": ["The spectrum is that of independent particles, without local fields or spin–orbit coupling. The free electrons' damping isn't calculated, but taken as 0.1 eV. The transitions between bands are smeared by 0.1 eV, and their lifetimes, which would smooth peaks and dips, are left out.", "A reflectance is a flat surface's at normal incidence, and the colour is that of its mirror reflection in daylight. They and ε are means over polarisations. The film is free-standing and has that mean ε, and the sunlight is AM1.5G. The sphere is far smaller than the wavelength, and a value for a range is a mean over photon energy. The dip is the lowest clear local minimum from 390 to 750 nm, and its place is only rough.", "The lowest plasmon is taken as the first energy at which ε₁ rises through zero with an ε₂ under 2, or under 5 if that zero is sharp. The strongest peak of energy loss can lie far higher. Over 8 eV ε₁ often grazes zero, so the plasmon can be many eV wide, and another zero could have counted. Its energy hasn't been tested against measurement."], "structure": {"cell": {"a": 3.865, "c": 13.094}, "sites": [["Hf", "2g", 0, 0, 0.3481], ["Ti", "2h", "1/3", "2/3", 0.1435], ["Bi", "1a", 0, 0, 0], ["Bi", "1d", "1/3", "2/3", 0.5], ["As", "2i", "2/3", "1/3", 0.239]], "relaxed_in": "r²SCAN", "starting_structure": "a calculated one from the Open Quantum Materials Database"}, "values": {"unscreened_plasma_energy_of_free_electrons_eV": 2.12, "least_unscreened_plasma_energy_over_polarisations_eV": 1.93, "polarisation_of_plasmon_and_onset": "across c", "lowest_plasmon_eV": 18.2, "interband_onset_eV": null, "reflectance_percent": {"450 nm": 52, "550 nm": 47, "633 nm": 47, "650 nm": 46}, "permittivity_at_633_nm": {"ε1": 8.4, "ε2": 18}, "dip_in_reflectance": {"wavelength_nm": 700, "reflectance_percent": 45}, "interband_ε2": {"0.5 eV": 57, "0.75 eV": 42, "1 eV": 32, "1.25 eV": 24, "1.5 eV": 19, "2 eV": 18, "3 eV": 18, "5 eV": 10}, "colour_CIELAB": {"L*": 74, "a*": 2, "b*": -5, "C*": 5}, "sunlight_absorbed_by_an_opaque_piece_percent": 48, "daylight_through_a_10_nm_film_percent": 25, "width_of_hyperbolic_range_eV": 0.0, "absorption_of_a_small_sphere_in_water_um2_per_um3": {"400 to 700 nm": 11, "700 to 1350 nm": 5.8}, "mean_interband_ε2_from_800_to_2500_nm": 33}, "ground_state": {"method": "r²SCAN", "program": "dft", "energy_above_hull_meV_per_atom": 42, "magnetic_order": "none"}, "notes_on_the_results": {"notes": ["The free electrons' plasma energy is 2.12 eV (2.2 across c and 1.9 along c). The plasmon is given for light polarised across c, where the crystal conducts best. That polarisation's ε₁ first rises through zero at 0.41 eV, but with an ε₂ of 72 that is too damped to count as a plasmon. The lowest zero that is sharp, or has little loss, is the plasmon at 18.20 eV.", "Up to 8 eV, the mean ε₂ of the transitions between bands has a local peak of 22 at 2.7 eV. For light polarised across c, the ε₂ of the transitions between bands is already over 1 at 0.3 eV, the lowest energy that is looked at, so no onset is given. A clear window, in which it stays under 1 just above the plasmon, is looked for only where the plasmon lies under 5 eV.", "At 633 nm, depending on the polarisation, it reflects 44% across c and 52% along c, a contrast of 8 points.", "The absorption of a small sphere of it in water has no strong, clear peak between 0.5 and 5 eV, but rises to 47 μm² per μm³ by 5 eV. The sphere's plasmon needs ε₁ near −3.5 and a small ε₂.", "From 2.97 eV to 3.49 eV, ε₁ is negative for one polarisation and positive for another, and that is the widest of several such stretches. But to count as hyperbolic it has to be larger in size than ε₂ in both, and no such range is 0.05 eV wide. Within that stretch it comes nearest at 3.43 eV, where ε is −1.3 + 17i across c and 1.3 + 17i along c."]}, "run_times": {"this_property": ["r²SCAN single point with independent-particle optics (8 atoms, 484 k-points, 139 bands, k·p interpolation between the k-points): 80 s on 4 vCPUs (AMD EPYC)."]}}